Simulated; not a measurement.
{"formula": "TeSe", "space_group": "P1", "property": "second-order optical susceptibility", "method": {"name": "r²SCAN perturbation theory to third order, for the electrons at low frequency with the ions held, on the structure from r²SCAN+rVV10", "program": "The DFT code, with our own scripts for the figures over directions", "known_error": "In our tests on CdTe, ZnGeP₂, GaAs and ZnO, whose gaps in r²SCAN are under 1.5 eV, the largest entries were 1.2, 1.2, 1.35 and 3.2 times those measured with infrared light (ZnO's by Zu et al., arXiv:2304.14532), and a smaller entry was far rougher."}, "notes": ["The response has local fields but no excitons, and keeps r²SCAN's own gap, which is about 0.7 eV on its k-mesh, though a mesh can miss the band edges.", "d is half of χ⁽²⁾, in Voigt's notation with x along a and z along c. Symmetry, and Kleinman's at low frequency, gives the entries that aren't listed, and all change sign in the inverted crystal.", "A powder's d is Kurtz and Perry's root mean square over orientations, which ignores phase matching. The largest d is a size, without its sign.", "The values leave out spin–orbit coupling.", "The remaining notes are on the crystal's structure and ground state.", "Without spin–orbit coupling, a narrow gap in r²SCAN+rVV10 of a compound of Sb, Te, Hg or Tl can be too wide as well as too narrow.", "With spin–orbit coupling a gap in r²SCAN+rVV10 is usually too narrow, so it needn't be nearer the real one than the gap without."], "values": {"powder_d_pm_per_V": 291, "largest_d_with_pump_and_harmonic_polarised_alike_pm_per_V": 478, "light_polarised_for_that_d": "along a", "d_pm_per_V": {"d11": 478, "d12": -385, "d14": 62.6, "d22": -58.2, "d13": 23.4, "d16": -17.2, "d33": -3.16, "d32": 2.88, "d31": 2.25, "d23": 2.21}, "refractive_indices_for_light_polarised": {"at θ = 73° from z and φ = 49° from x": 3.916, "at θ = 84° from z and φ = 141° from x": 3.952, "at θ = 18° from z and φ = −111° from x": 4.921}, "miller_ratio_pm_per_V": 0.055}, "structure": {"cell": {"a": 4.314, "b": 4.361, "c": 10.986, "alpha": 89.07, "beta": 89.46, "gamma": 61.12}, "sites": [["Te", "1a", 0, 0, 0], ["Te", "1a", 0.0043, 0.9924, 0.5149], ["Te", "1a", 0.7362, 0.7229, 0.336], ["Se", "1a", 0.5047, 0.2229, 0.1666], ["Se", "1a", 0.504, 0.23, 0.6816], ["Se", "1a", 0.7339, 0.7725, 0.8357]], "relaxed_in": "r²SCAN+rVV10", "starting_structure": "a calculated one from the Materials Project"}, "ground_state": {"method": "r²SCAN+rVV10", "program": "dft", "energy_above_hull_meV_per_atom": 2, "magnetic_order": "none"}, "notes_on_the_results": {"notes": ["Miller's ratio is the powder's d over the cube of the mean linear susceptibility. The run bounds its own numerical error at 9.58 pm/V in an entry of d."]}, "run_times": {"this_property": ["r²SCAN DFPT Raman tensors and χ⁽²⁾ with their ground state (6 atoms, 108 k-points, 700-point k-mesh for the density and further k-points of its own for the field's response): 18 min on 16 vCPUs (AMD EPYC)."]}}